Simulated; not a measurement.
{"formula": "K3Sb(NO3)3F3", "space_group": "Cmc2_1", "property": "effective masses", "method": {"name": "r²SCAN without spin–orbit coupling or phonons, as the bare bands' conductivity masses, averaged over each edge's carriers at 300 K", "program": "The DFT code and BoltzTraP2 26.3.1"}, "notes": ["A carrier's mass is the harmonic mean over directions.", "The distance to the next band is the least at one k-point, among the states within 0.1 eV of the edge.", "A density-of-states mass gives the effective density of states at 300 K, and can lie under the conductivity mass where a band isn't parabolic.", "Values are capped at 50 mₑ. A heavier mass is only rough, and the interpolation's noise can make it far too light.", "Coordinates of k are in the reciprocal axes of the conventional cell.", "The remaining notes are on the crystal's structure and ground state.", "The gap in r²SCAN is typically 20 to 30% too narrow, by our tests."], "caution": "Some of these results are doubtful; see the notes after them.", "values": {"electron_mass_mₑ": 8.6, "electron_masses_by_direction_mₑ": {"along a": 3.8, "along c": 13, "along b": "over 50"}, "electron_density_of_states_mass_mₑ": 14, "effective_density_of_conduction_states_at_300_K_per_cm3": 1.4e+21, "conduction_bottom_at": "zone-boundary point k = (0, 0, 0.5)", "distance_to_the_next_conduction_band_eV": 0.0, "hole_mass_mₑ": "over 50", "hole_masses_by_direction_mₑ": {"along c": "over 50", "along a": "over 50", "along b": "over 50"}, "hole_density_of_states_mass_mₑ": 32, "effective_density_of_valence_states_at_300_K_per_cm3": 4.4e+21, "valence_top_at": "zone-boundary point k = (0, 1, 0.5)", "distance_to_the_next_valence_band_eV": 0.0}, "structure": {"cell": {"a": 11.363, "b": 13.875, "c": 7.232}, "sites": [["K", "4a", 0, 0.0998, 0], ["K", "8b", 0.2074, 0.323, 0.2771], ["Sb", "4a", 0, 0.3658, 0.8442], ["N", "4a", 0, 0.2008, 0.4794], ["N", "8b", 0.2375, 0.0533, 0.2589], ["O", "4a", 0, 0.2188, 0.3091], ["O", "8b", 0.0955, 0.1935, 0.5641], ["O", "8b", 0.1493, 0.0003, 0.2518], ["O", "8b", 0.18, 0.4686, 0.8707], ["O", "8b", 0.2465, 0.1258, 0.1593], ["F", "4a", 0, 0.4214, 0.0904], ["F", "8b", 0.1148, 0.2724, 0.9477]], "relaxed_in": "r²SCAN", "starting_structure": "a calculated one from the Materials Project"}, "ground_state": {"method": "r²SCAN", "program": "dft", "energy_above_hull_meV_per_atom": 52, "magnetic_order": "none"}, "notes_on_the_results": {"notes": ["The conduction band comes within 0.02 eV of its bottom at a point near k = (0, 0.44, 0.44) too.", "Electrons, whose edge lies at the zone-boundary point k = (0, 0, 0.5): 3.75 mₑ along a, 12.6 along c and 560 along b, with a harmonic mean of 8.63. Their band comes within 0.02 eV of that edge at a point near k = (0, 0.44, 0.44), where the gap counts as direct. Their density-of-states mass, with all bands and valleys, is 14.4 mₑ. Two bands meet at the edge, to within 5 meV.", "The valence band comes within 0.02 eV of its top at a point near k = (0, 0.44, 0.44) too.", "Holes, whose edge lies at the zone-boundary point k = (0, 1, 0.5): 94 mₑ along c, 430 along a and 610 along b, with a harmonic mean of 210. Their band comes within 0.02 eV of that edge at a point near k = (0, 0.44, 0.44), where the gap counts as direct. Their density-of-states mass, with all bands and valleys, is 31.5 mₑ. Two bands meet at the edge, to within 5 meV."], "on_the_method": {"known_error": "We have no test on bands as narrow as its electrons' and holes', whose masses depend strongly on the functional, and whose real carriers often hop as small polarons."}}, "run_times": {"this_property": ["r²SCAN single point with band energies, 5 runs (38 atoms, 16 k-points): from 20 s (bands at 24 k-points) to 2.9 min (bands at 320 k-points) on 16 vCPUs (AMD EPYC), summing to 7.5 min.", "r²SCAN single point with band energies (38 atoms, 16 k-points, bands at 2 k-points): 26 s on 4 vCPUs (AMD EPYC).", "BoltzTraP2, band interpolation and Boltzmann transport (38 atoms, 12 bands, 217 irreducible k-points): 5 s on 4 vCPUs (AMD EPYC).", "Together these used 2.0 vCPU-hours."]}}